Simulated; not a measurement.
{"formula": "ScTi2Al5", "space_group": "I4/mmm", "property": "optical response and colour of a metal", "method": {"name": "r²SCAN", "program": "dft", "known_error": "In our tests on 21 metals, its reflectance near 633 nm missed the measured one by 4 percentage points in the median, but by 19 to 28 in copper, TiN and AuAl₂, and in an earlier test by 38 in VN."}, "notes": ["The spectrum is that of independent particles, without local fields or spin–orbit coupling. The free electrons' damping isn't calculated, but taken as 0.1 eV. The transitions between bands are smeared by 0.1 eV, and their lifetimes, which would smooth peaks and dips, are left out.", "A reflectance is a flat surface's at normal incidence, and the colour is that of its mirror reflection in daylight. They and ε are means over polarisations. The film is free-standing and has that mean ε, and the sunlight is AM1.5G. The sphere is far smaller than the wavelength, and a value for a range is a mean over photon energy.", "The lowest plasmon is taken as the first energy at which ε₁ rises through zero with an ε₂ under 2, or under 5 if that zero is sharp. The strongest peak of energy loss can lie far higher. Over 8 eV ε₁ often grazes zero, so the plasmon can be many eV wide, and another zero could have counted. Its energy hasn't been tested against measurement."], "values": {"unscreened_plasma_energy_of_free_electrons_eV": 3.61, "least_unscreened_plasma_energy_over_polarisations_eV": 3.05, "polarisation_of_plasmon_and_onset": "across c", "lowest_plasmon_eV": 16.27, "interband_onset_eV": null, "reflectance_percent": {"450 nm": 54, "550 nm": 56, "633 nm": 57, "650 nm": 58}, "permittivity_at_633_nm": {"ε1": -2.0, "ε2": 23}, "interband_ε2": {"0.5 eV": 45, "0.75 eV": 33, "1 eV": 42, "1.25 eV": 38, "1.5 eV": 35, "2 eV": 22, "3 eV": 15, "5 eV": 11}, "plasmonic_quality_−ε1/ε2_at_633_nm": 0.09, "colour_CIELAB": {"L*": 80, "a*": -1, "b*": 2, "C*": 2}, "sunlight_absorbed_by_an_opaque_piece_percent": 41, "daylight_through_a_10_nm_film_percent": 21, "width_of_hyperbolic_range_eV": 0.0, "absorption_of_a_small_sphere_in_water_um2_per_um3": {"400 to 700 nm": 14, "700 to 1350 nm": 4.1}, "mean_interband_ε2_from_800_to_2500_nm": 38}, "structure": {"cell": {"a": 4.003, "c": 16.61}, "sites": [["Sc", "2a", 0, 0, 0], ["Ti", "4e", 0, 0, 0.2429], ["Al", "2b", 0, 0, 0.5], ["Al", "8g", 0, 0.5, 0.1289]], "relaxed_in": "r²SCAN", "starting_structure": "a calculated one from the Alexandria database"}, "ground_state": {"method": "r²SCAN", "program": "dft", "energy_above_hull_meV_per_atom": 22, "magnetic_order": "none"}, "notes_on_the_results": {"notes": ["The free electrons' plasma energy is 3.61 eV (3.9 across c and 3.1 along c). The plasmon is given for light polarised across c, where the crystal conducts best. That polarisation's ε₁ first rises through zero at 0.74 eV, but with an ε₂ of 36 that is too damped to count as a plasmon. The lowest zero that is sharp, or has little loss, is the plasmon at 16.27 eV.", "Up to 8 eV, the mean ε₂ of the transitions between bands has a local peak of 42 at 1.0 eV. For light polarised across c, the ε₂ of the transitions between bands is already over 1 at 0.3 eV, the lowest energy that is looked at, so no onset is given. A clear window, in which it stays under 1 just above the plasmon, is looked for only where the plasmon lies under 5 eV.", "At 633 nm, depending on the polarisation, it reflects 54% across c and 62% along c, a contrast of 8 points.", "The absorption of a small sphere of it in water has no strong, clear peak between 0.5 and 5 eV, but rises to 46 μm² per μm³ by 5 eV. The sphere's plasmon needs ε₁ near −3.5 and a small ε₂.", "From 2.00 eV to 2.24 eV, ε₁ is negative for one polarisation and positive for another, and that is the widest of several such stretches. But to count as hyperbolic it has to be larger in size than ε₂ in both, and no such range is 0.05 eV wide. Within that stretch it comes nearest at 2.12 eV, where ε is 1.7 + 21i across c and −4.2 + 22i along c."]}, "run_times": {"this_property": ["r²SCAN single point with independent-particle optics (8 atoms, 512 k-points, 56 empty bands, k·p interpolation between the k-points): 3.5 min on 4 vCPUs (AMD EPYC)."]}}